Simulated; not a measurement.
{"material": "amorphous Si₀.₉Nb₀.₁O₂.₀₅ on 4H-SiC", "family": "amorphous insulators on GaN and silicon carbide", "design": {"channel": "4H-SiC", "host": "Si", "guest": "Nb", "share": 0.1, "nitrogen": 0}, "what": "one cell of amorphous Si₀.₉Nb₀.₁O₂.₀₅", "formula": "Nb4O76Si33", "method": "Quenched from the melt with the learned potential PET-MAD, which also gave the vibrations, and relaxed with its cell in r²SCAN (our DFT code). The gap with vibrations is from one snapshot, so its difference from the gap at rest is noisy. A gap is at Γ. It passes over one filled level for every 20 anions, and up to as many empty ones that are spread over fewer than ten atoms. The optical permittivity is from r²SCAN in VASP.", "check_against_measurements": {"summary": "Barriers for holes were compared with 18 photoemission values from three groups, mostly of simple oxides on GaN. A change of insulator within one group's values was 0.63 eV off, against 1.03 eV for predicting no change, but among the metal oxides alone it was hardly better than predicting no change. Barriers for electrons failed the same check (1.6 eV off, no better than no change), and oxynitrides, the interface's own dipole and the other properties are unchecked.", "properties": {"barrier for holes": {"bar": "missed, with an error in a change of 0.63 eV, where 0.5 was allowed and predicting no change gives 1.03", "least_change_taken_as_resolved": "0.65 eV"}}, "failed": {"barrier for electrons": "an error in a change of 1.63 eV, against a bar of 0.50 and 1.60 for predicting no change"}}, "known_limit": "Against 12 measured cases on GaN and SiC, ten of this method's conduction edges were within about 0.8 eV, as often high as low. MgO's was about 3 eV too low, and that of an oxide of Al and Ti 1.5 eV too high. So a change in the barrier for electrons between insulators was no better than predicting none.", "caveats": ["By our own rule, a cell is partly crystallised if its cations' strongest Bragg peak is over half a perfect crystal's. Glassy ones have 0.15 to 0.4 of it, and some lie between.", "The hybrid's gaps of these glasses can miss those of real films by about 2 eV either way. Silica's is 9.9 eV against a measured 8.9 (Afanas'ev and Stesmans, 2000), and MgO's barriers on GaN are 2.3 eV for holes and 0.1 for electrons, against a measured 1.2 and 2.8 (Supardan and colleagues, 2019)."], "quench_ps": 13.8, "partly_crystallised": false, "density_g_cm3": 2.424, "optical_permittivity_zz": 2.297, "gap_ev": {"r2scan": 4.415, "hse06": 5.561, "dielectric_dependent_pbe0": 8.168, "dielectric_dependent_pbe0_with_vibrations": 8.324}, "cations": {"Nb": {"anions_around": 4.75, "median_bond_angstrom": 1.961}, "Si": {"anions_around": 4.0, "median_bond_angstrom": 1.624}}, "largest_force_left_ev_angstrom": 0.022, "structure_from_learned_potential": {"lattice_angstrom": [[12.028, 0.0, 0.0], [0.0, 12.028, 0.0], [0.0, 0.0, 12.028]], "sites_fractional": [["O", 0.018, 0.1552, 0.3298], ["Si", 0.9347, 0.0631, 0.6406], ["Si", 0.1245, 0.9067, 0.0168], ["Nb", 0.204, 0.5283, 0.0535], ["Si", 0.3653, 0.5404, 0.6541], ["O", 0.6841, 0.3988, 0.2183], ["O", 0.2056, 0.2747, 0.2828], ["O", 0.5063, 0.0694, 0.2128], ["Si", 0.405, 0.6408, 0.8765], ["O", 0.9438, 0.9403, 0.5858], ["O", 0.7175, 0.9433, 0.553], ["O", 0.5495, 0.5687, 0.2633], ["Si", 0.7068, 0.2968, 0.8378], ["O", 0.3058, 0.0058, 0.2536], ["O", 0.7256, 0.9586, 0.7866], ["O", 0.6424, 0.9977, 0.359], ["O", 0.8007, 0.8186, 0.9323], ["O", 0.9658, 0.674, 0.8772], ["O", 0.6959, 0.5793, 0.0992], ["Nb", 0.5142, 0.5669, 0.4249], ["O", 0.2869, 0.9184, 0.4587], ["Si", 0.24, 0.2691, 0.1551], ["Nb", 0.3108, 0.2886, 0.7868], ["Si", 0.8132, 0.3634, 0.1974], ["O", 0.3371, 0.7754, 0.1266], ["O", 0.4141, 0.6688, 0.4175], ["O", 0.0101, 0.8534, 0.9766], ["O", 0.3621, 0.64, 0.7494], ["O", 0.8237, 0.0996, 0.2127], ["Si", 0.517, 0.4257, 0.948], ["O", 0.3362, 0.1791, 0.1248], ["Si", 0.8874, 0.4231, 0.6928], ["Si", 0.0761, 0.2689, 0.6001], ["O", 0.3935, 0.9701, 0.0496], ["O", 0.0277, 0.1424, 0.5876], ["O", 0.302, 0.5892, 0.9556], ["O", 0.2246, 0.7661, 0.3207], ["Si", 0.1545, 0.6114, 0.5302], ["O", 0.8499, 0.9035, 0.3878], ["Si", 0.7572, 0.5028, 0.4962], ["O", 0.8564, 0.5095, 0.9648], ["Si", 0.2187, 0.7662, 0.1906], ["O", 0.8092, 0.5059, 0.6222], ["Si", 0.534, 0.1892, 0.6729], ["Si", 0.5822, 0.3178, 0.4476], ["O", 0.4366, 0.0727, 0.4174], ["O", 0.516, 0.4492, 0.0807], ["O", 0.8591, 0.2967, 0.3052], ["O", 0.6749, 0.9993, 0.0045], ["Si", 0.1208, 0.1709, 0.9739], ["Si", 0.7597, 0.9454, 0.9177], ["O", 0.3419, 0.4256, 0.724], ["O", 0.6674, 0.599, 0.4723], ["O", 0.8696, 0.0246, 0.9573], ["O", 0.1768, 0.2789, 0.69], ["O", 0.6087, 0.2393, 0.7707], ["Si", 0.3126, 0.0287, 0.3885], ["O", 0.2231, 0.2107, 0.8966], ["O", 0.5028, 0.5502, 0.8909], ["O", 0.8213, 0.1097, 0.4267], ["O", 0.2642, 0.399, 0.1155], ["O", 0.6192, 0.202, 0.0932], ["O", 0.1717, 0.6413, 0.1512], ["O", 0.0011, 0.2072, 0.9233], ["O", 0.5976, 0.2119, 0.364], ["O", 0.4172, 0.3431, 0.9051], ["O", 0.1221, 0.0393, 0.0003], ["O", 0.5798, 0.0644, 0.658], ["Si", 0.8283, 0.567, 0.0851], ["Si", 0.9692, 0.607, 0.4734], ["Si", 0.1335, 0.2093, 0.3761], ["O", 0.9658, 0.3422, 0.622], ["O", 0.2157, 0.1142, 0.4224], ["O", 0.961, 0.0644, 0.7733], ["O", 0.4783, 0.535, 0.5885], ["O", 0.233, 0.8593, 0.9508], ["O", 0.1896, 0.7414, 0.5393], ["Si", 0.9661, 0.5411, 0.8955], ["Si", 0.5466, 0.0901, 0.3395], ["Si", 0.6079, 0.4991, 0.168], ["Si", 0.3541, 0.845, 0.0115], ["O", 0.4903, 0.4039, 0.4037], ["O", 0.0355, 0.5809, 0.5926], ["O", 0.7012, 0.3814, 0.4716], ["O", 0.5405, 0.264, 0.5647], ["O", 0.8051, 0.1071, 0.6493], ["O", 0.7991, 0.3516, 0.7626], ["O", 0.9715, 0.4782, 0.7811], ["O", 0.9249, 0.7333, 0.4883], ["O", 0.7822, 0.1933, 0.894], ["O", 0.116, 0.2986, 0.475], ["Si", 0.8823, 0.1642, 0.3179], ["Si", 0.9057, 0.1269, 0.8774], ["Nb", 0.7441, 0.1391, 0.0764], ["Si", 0.7049, 0.0158, 0.6653], ["O", 0.8919, 0.6875, 0.0815], ["O", 0.8269, 0.2821, 0.091], ["O", 0.0903, 0.5983, 0.4066], ["O", 0.4268, 0.7658, 0.9272], ["O", 0.1383, 0.8642, 0.1446], ["O", 0.8789, 0.4818, 0.1769], ["Si", 0.3864, 0.0557, 0.1557], ["Si", 0.7553, 0.9893, 0.4301], ["O", 0.0779, 0.5044, 0.9689], ["O", 0.1277, 0.2373, 0.0893], ["Si", 0.916, 0.76, 0.9688], ["O", 0.4049, 0.1875, 0.718], ["Si", 0.9482, 0.8641, 0.4717], ["Si", 0.1928, 0.8265, 0.436], ["O", 0.0708, 0.8826, 0.4195], ["O", 0.2567, 0.54, 0.5729], ["O", 0.8724, 0.5278, 0.426], ["O", 0.6426, 0.3807, 0.9196]]}, "structure_after_r2scan": {"lattice_angstrom": [[11.732, -0.01, -0.081], [-0.01, 11.901, -0.388], [-0.081, -0.388, 12.353]], "sites_fractional": [["O", 0.0248, 0.1654, 0.3234], ["Si", 0.9344, 0.0861, 0.6279], ["Si", 0.1193, 0.9043, 0.0402], ["Nb", 0.2034, 0.518, 0.0561], ["Si", 0.3642, 0.528, 0.6623], ["O", 0.6797, 0.4006, 0.2209], ["O", 0.215, 0.2803, 0.2858], ["O", 0.5111, 0.0699, 0.2063], ["Si", 0.4039, 0.6279, 0.8848], ["O", 0.9528, 0.9564, 0.5827], ["O", 0.723, 0.9434, 0.5266], ["O", 0.5298, 0.558, 0.2733], ["Si", 0.7069, 0.2883, 0.8312], ["O", 0.3061, 0.0093, 0.2511], ["O", 0.7027, 0.9289, 0.7536], ["O", 0.6521, 0.9931, 0.3385], ["O", 0.8036, 0.8042, 0.9055], ["O", 0.9898, 0.6737, 0.9209], ["O", 0.6773, 0.5821, 0.1123], ["Nb", 0.5039, 0.5568, 0.4331], ["O", 0.3024, 0.9229, 0.4509], ["Si", 0.2458, 0.2744, 0.1605], ["Nb", 0.3004, 0.2787, 0.7844], ["Si", 0.8138, 0.3758, 0.1998], ["O", 0.3392, 0.7709, 0.1343], ["O", 0.3958, 0.6533, 0.4347], ["O", 0.9887, 0.8755, 0.0089], ["O", 0.3654, 0.6294, 0.7601], ["O", 0.8334, 0.1085, 0.2009], ["Si", 0.5135, 0.4141, 0.951], ["O", 0.3395, 0.1794, 0.1257], ["Si", 0.8785, 0.4329, 0.6994], ["Si", 0.0708, 0.2832, 0.5903], ["O", 0.3895, 0.9627, 0.0516], ["O", 0.0088, 0.163, 0.5533], ["O", 0.2971, 0.5767, 0.957], ["O", 0.2322, 0.7553, 0.3237], ["Si", 0.1578, 0.6217, 0.544], ["O", 0.8702, 0.9131, 0.377], ["Si", 0.7498, 0.5095, 0.512], ["O", 0.8467, 0.5198, 0.9767], ["Si", 0.2196, 0.7615, 0.1977], ["O", 0.7954, 0.5167, 0.6382], ["Si", 0.5281, 0.1795, 0.6631], ["Si", 0.5796, 0.3128, 0.4534], ["O", 0.4475, 0.0753, 0.4084], ["O", 0.5093, 0.4377, 0.0814], ["O", 0.8632, 0.3096, 0.3014], ["O", 0.7264, 0.0042, 0.9742], ["Si", 0.1243, 0.1599, 0.9845], ["Si", 0.7728, 0.9301, 0.87], ["O", 0.3434, 0.4133, 0.7264], ["O", 0.6577, 0.6033, 0.4831], ["O", 0.8917, 0.9917, 0.8424], ["O", 0.1683, 0.2772, 0.6854], ["O", 0.6072, 0.225, 0.7634], ["Si", 0.3186, 0.0326, 0.3834], ["O", 0.2083, 0.1994, 0.8903], ["O", 0.5044, 0.5384, 0.8997], ["O", 0.823, 0.1201, 0.4133], ["O", 0.275, 0.404, 0.1278], ["O", 0.6258, 0.1913, 0.0846], ["O", 0.1666, 0.637, 0.1504], ["O", 0.9901, 0.1642, 0.9539], ["O", 0.6087, 0.2112, 0.3636], ["O", 0.4083, 0.3327, 0.9049], ["O", 0.1461, 0.0353, 0.0266], ["O", 0.5703, 0.0525, 0.6365], ["Si", 0.8127, 0.5801, 0.0953], ["Si", 0.9673, 0.6191, 0.4884], ["Si", 0.1419, 0.2195, 0.3762], ["O", 0.9665, 0.3674, 0.6198], ["O", 0.2229, 0.1226, 0.4216], ["O", 0.9827, 0.1431, 0.7446], ["O", 0.4755, 0.5225, 0.5924], ["O", 0.2182, 0.8372, 0.9697], ["O", 0.2095, 0.7484, 0.5424], ["Si", 0.9639, 0.5402, 0.9149], ["Si", 0.5557, 0.089, 0.3296], ["Si", 0.5949, 0.4952, 0.1751], ["Si", 0.348, 0.8337, 0.0209], ["O", 0.4811, 0.3914, 0.4086], ["O", 0.0345, 0.6142, 0.6076], ["O", 0.6966, 0.3848, 0.4819], ["O", 0.5388, 0.2569, 0.5636], ["O", 0.7971, 0.1, 0.653], ["O", 0.7943, 0.3486, 0.7567], ["O", 0.9589, 0.4918, 0.7931], ["O", 0.9201, 0.7464, 0.4879], ["O", 0.7911, 0.1927, 0.886], ["O", 0.124, 0.3138, 0.4752], ["Si", 0.8865, 0.1752, 0.3105], ["Si", 0.9123, 0.125, 0.8518], ["Nb", 0.7609, 0.147, 0.0647], ["Si", 0.6976, 0.0014, 0.6454], ["O", 0.8623, 0.7083, 0.0908], ["O", 0.8319, 0.2961, 0.0901], ["O", 0.0898, 0.597, 0.425], ["O", 0.425, 0.7553, 0.938], ["O", 0.1355, 0.8608, 0.1619], ["O", 0.8714, 0.5006, 0.1839], ["Si", 0.3855, 0.0551, 0.1552], ["Si", 0.7651, 0.9937, 0.4129], ["O", 0.0719, 0.479, 0.9772], ["O", 0.1322, 0.2477, 0.0889], ["Si", 0.9079, 0.7669, 0.9832], ["O", 0.3966, 0.1786, 0.7086], ["Si", 0.9578, 0.8738, 0.4703], ["Si", 0.2093, 0.8238, 0.4384], ["O", 0.085, 0.8808, 0.4259], ["O", 0.2481, 0.5377, 0.5904], ["O", 0.8689, 0.5317, 0.4486], ["O", 0.6408, 0.3669, 0.9202]]}, "run_times": ["r²SCAN and HSE06 on the channel's crystal in our DFT code (8 atoms): 8 s on 16 vCPUs (Intel Xeon).", "melt, quench and vibrations of the glass with PET-MAD, 6 runs (113 atoms): 2,603 to 3,051 s each on 4 vCPUs (AMD EPYC).", "r²SCAN relaxation of the glass in our DFT code, 6 runs (113 atoms): 96 to 999 s each on 16 vCPUs (AMD EPYC, Intel Xeon).", "levels of the glass in our DFT code, once with HSE06 and twice with dielectric-dependent PBE0, 6 runs (113 atoms): 192 to 512 s each on 16 vCPUs (AMD EPYC, Intel Xeon).", "melt and quench of the insulator on the channel with PET-MAD, 10 runs (287 atoms): 746 to 1,639 s each on 16 vCPUs (AMD EPYC, Intel Xeon).", "r²SCAN relaxation of the stack in our DFT code, 10 runs (383 atoms): 158 to 807 s each on 16 vCPUs (AMD EPYC, Intel Xeon)."]}